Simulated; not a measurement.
{"material": "A free film of polar orthorhombic (Pca2₁) HfO2 with (100) faces, 6 layers of cations thick, at its crystal's own lattice, with 3 × (H2O taken up) on each face of the cell", "series": ["A free film of polar orthorhombic (Pca2₁) HfO2 with (100) faces, 6 layers of cations thick, at its crystal's own lattice, with both faces ended alike. What changes is the ending.", "A free film of HfO2 with faces that come from the fluorite cube's {100}, 6 layers of cations thick, at its crystal's own lattice, with 3 × (H2O taken up) on each face of the cell. What changes is the phase and its face.", "A free film of polar orthorhombic (Pca2₁) HfO2 with (100) faces, 6 layers of cations thick, at its crystal's own lattice, with n × (H2O taken up) on each face of the cell. What changes is the number n.", "A free film of a compound in the phase polar orthorhombic (Pca2₁) with (100) faces, 6 layers of cations thick, at its crystal's own lattice, with 3 × (H2O taken up) on each face of the cell. What changes is the compound."], "method": "Plane-wave PAW DFT in VASP 6.6.1, with static nuclei and a 600 eV cutoff, on a neutral periodic film of Hf12O30H12 with 14 Å of vacuum and a dipole correction. It was cut from the crystal's r²SCAN+rVV10 structure (indexed on a cell of 5.225, 5.015 and 5.038 Å at 90.0°, 90.0° and 90.0°), with a face of 5.015 × 5.038 Å at 90.0°. Energies are on a 2×2 k-mesh that is shifted off Γ. Levels are on a 2×2 one with Γ, which can miss a band's edge, and so are HSE06's energies, as differences from r²SCAN+rVV10's. One-shot HSE06 is HSE06's energy and levels on r²SCAN+rVV10's orbitals, without self-consistency. There is no vibrational energy, substrate or electrode. The learned potential PET-MAD, with an electrostatic term of ours, relaxed 633 arrangements of a face on 1 cut of the crystal, with the inside held, and then 48 whole films. It also relaxed 3 starts made from the forms that like films take at another thickness or strain, in a smaller cell or in a like compound. With steps from PET-MAD, r²SCAN+rVV10 relaxed 3 structures, and this is the lowest that keeps the phase. The others ended +0.00 and +0.01 eV from it. No larger cell was searched, and no other phase unless this film or a like one fell into it. Every atom was free, with no symmetry. The other functionals' values are single points on that structure and on its crystal's. By our own marks, a film keeps its phase if at most a twentieth of its middle layers' bonds break, as few are new, and as vectors they lie within 0.35 Å of the crystal's on average. A bond that moves by over 1.2 Å counts as broken.", "known_errors": ["r²SCAN+rVV10's adsorption energies of water, with no vibrations, against 10 heats measured on oxides' powders: 39% off on average (our mark is 25%), and 10 are too large in size; the changes between them are 59% off (mark 50%), and 26 of 33 go the right way. This missed our marks.", "r²SCAN+rVV10's adsorption energies of water and ammonia, with no vibrations, against 6 from thermal desorption off single faces of TiO2 and MgO: 24% off on average (our mark is 25%), and 5 are too large in size; the changes between them are 40% off (mark 50%), and 6 of 6 go the right way. This met our marks.", "r²SCAN+rVV10's surface energies with water, against 7 measured on powders: 62% off on average (our mark is 25%), and 0 are too large in size; the changes between them are 92% off (mark 50%), and 13 of 17 go the right way. This missed our marks.", "The crystals' ionisation energies in HSE06, one-shot or self-consistent, against 9 from photoemission on oxides and GaN: 7% off on average (our mark is 10%), and 3 are too large in size; the changes between them are 71% off (mark 50%), and 24 of 27 go the right way. This missed our marks.", "A search with twice the effort, from another seed, found a lower form, by over 0.02 J/m², in 3 of 34 films with an ending or moved ions that keep their phase. The largest gain was 0.09 J/m², or 8% of their mean surface energy.", "The records give the forms so found, but a film with no such start may have missed as much.", "With hydrogen on the faces, the levels depend on which of several nearly tied arrangements is lowest. In 33 of our first 94 watered films with several forms, those within 0.1 eV of each other differed by over 0.5 eV in the vacuum's step, and by up to 1.9 eV, or 30% of an ionisation energy.", "In PBEsol, Quantum ESPRESSO's energies for each area differ from VASP's by 1.1% on average, in 82 of our bare films.", "On average over the 348 of our bare HfO2 films that had both, one-shot HSE06 differs from self-consistent HSE06 by 0.3% in the energy for each area, +0.05 eV (+0.6%) in the ionisation energy and +0.13 eV (+2.5%) in the gap.", "Another code, our DFT code, with its own PAW files, puts the polar, antipolar and tetragonal crystals' r²SCAN+rVV10 energies over the monoclinic's within 2.1 meV per cation of VASP's, and within 3.5%."], "doubts": ["Some of these results are doubtful; see the notes after them."], "thickness_at_the_crystal's_density_nm": 1.57, "r²SCAN+rVV10_phase": "Of the 42 bonds that its middle has as cut, it has broken 0, and it has made 0 new. As vectors they lie 0.01 Å from the crystal's. The coordination there is 6.8. So it keeps its phase.", "energies": {"about": "The film's energy over that of its crystal and the gases, for the area of its two faces, so it's their mean. The cell takes up 6 H2O, as free molecules at 0 K.", "surface_energy_J_per_m2": {"r²SCAN+rVV10": -0.57, "r²SCAN": -0.54, "PBEsol": -0.589, "LDA": -1.097, "one-shot HSE06": -0.325, "HSE06": -0.335}, "the_compound's_usual_phase": "monoclinic (P2₁/c)", "the_film's_energy_over_that_phase's_crystal_and_the_gases_meV_per_cation": {"r²SCAN+rVV10": -105.1, "r²SCAN": -80.1, "PBEsol": -94.9, "LDA": -239.8, "one-shot HSE06": -13.7, "HSE06": -15.5}, "its_own_crystal's_part_of_that_meV_per_cation": {"r²SCAN+rVV10": 44.8, "r²SCAN": 61.7, "PBEsol": 60.0, "LDA": 48.6, "one-shot HSE06": 71.9, "HSE06": 72.4}, "coverage": "11.87 × (H2O taken up) per nm²", "energy_of_the_change_from_the_bare_film_eV": {"for": "each (H2O taken up)", "r²SCAN+rVV10": -1.344, "r²SCAN": -1.178, "PBEsol": -1.168, "LDA": -1.582, "one-shot HSE06": -0.976, "HSE06": -0.977, "methods_agree_on_the_sign": "yes"}}, "r²SCAN+rVV10_stress": {"about": "The film's stress beyond its crystal's, as the mean of its two faces. It's positive where a face would shrink, and x is along the cell's first axis.", "surface_stress_N_per_m": {"xx": -0.17, "yy": -2.03, "xy": 0.35}}, "r²SCAN+rVV10_polarisation": {"cations'_mean_shift_against_the_anions_along_x_y_and_the_normal_A": {"in_the_crystal": [0.0, -0.287, 0.0], "in_the_film's_middle": [0.0, -0.289, 0.0]}, "about_that_shift": "The film's is the crystal's, plus the mean change in each middle cation's offset from the centre of the 8 anions that are its nearest in the unstrained crystal.", "that_shift_in_the_middle_along_the_crystal's_as_percent_of_it": 101}, "levels_eV": {"the_top's_vacuum_over_the_bottom's": {"r²SCAN+rVV10": -0.04, "r²SCAN": -0.04, "PBEsol": -0.03, "LDA": -0.03, "HSE06": -0.04}, "about_the_edges": "Against the vacuum beside each face. The film's own edges are its last filled and first empty levels, wherever in the film they lie. The crystal's edges are those of the bulk, placed by the mean potential at the middle layers' cations, so they leave out surface states and confinement.", "the_film's_own_edges": {"r²SCAN+rVV10": {"top": {"ionisation_energy": 6.54, "electron_affinity": 1.43}, "bottom": {"ionisation_energy": 6.57, "electron_affinity": 1.47}, "gap": 5.11}, "one-shot HSE06": {"top": {"ionisation_energy": 7.29, "electron_affinity": 0.99}, "bottom": {"ionisation_energy": 7.33, "electron_affinity": 1.03}, "gap": 6.3}, "HSE06": {"top": {"ionisation_energy": 7.31, "electron_affinity": 1.05}, "bottom": {"ionisation_energy": 7.34, "electron_affinity": 1.08}, "gap": 6.26}}, "the_crystal's_edges": {"r²SCAN+rVV10": {"top": {"ionisation_energy": 6.4, "electron_affinity": 1.41}, "bottom": {"ionisation_energy": 6.44, "electron_affinity": 1.45}, "gap": 4.99}, "one-shot HSE06": {"top": {"ionisation_energy": 7.16, "electron_affinity": 0.91}, "bottom": {"ionisation_energy": 7.19, "electron_affinity": 0.95}, "gap": 6.24}, "HSE06": {"top": {"ionisation_energy": 7.17, "electron_affinity": 1.02}, "bottom": {"ionisation_energy": 7.2, "electron_affinity": 1.05}, "gap": 6.15}}, "change_in_the_crystal's_ionisation_energy_from_the_bare_film_as_the_faces'_mean": {"r²SCAN+rVV10": -1.62, "one-shot HSE06": -1.63, "HSE06": -1.61, "methods_agree_on_the_sign": "yes"}}, "r²SCAN+rVV10_structure": {"about": "Coordinations are Hoppe's effective ones, with their weighted bond lengths. An anion's charge is Bader's, with its hydrogens'. A face's anions are those down to 1.2 Å under its outer layer of cations.", "space_group_within_0.05_A": "Pc", "its_cut_leaves_two_like_faces": true, "the_crystal": {"coordination": 6.8, "bond_A": 2.131, "bader_charge_e": 2.66, "anions": ["4 O on 3 cations at 2.10 Å, -1.32 e", "4 O on 4 cations at 2.17 Å, -1.34 e"]}, "layers_of_cations_from_the_top": {"coordination": [6.8, 6.8, 6.8, 6.8, 6.8, 6.8], "bond_A": [2.13, 2.131, 2.131, 2.131, 2.131, 2.13], "bader_charge_e": [2.68, 2.66, 2.66, 2.66, 2.66, 2.68]}, "spacings_between_them_A": [2.615, 2.612, 2.612, 2.612, 2.615], "their_changes_from_the_crystal's_percent": [0.1, 0.0, 0.0, 0.0, 0.1], "each_face's_anions_and_any_foreign_ones_inside": {"top": ["1 O on 3 cations at 2.12 Å, -1.33 e", "1 OH on 1 cation at 2.12 Å, -0.68 e", "3 OH on 2 cations at 2.13 Å, -0.67 e", "1 OH2 on 0 cations, -0.02 e"], "bottom": ["1 O on 3 cations at 2.12 Å, -1.33 e", "1 OH on 1 cation at 2.12 Å, -0.68 e", "3 OH on 2 cations at 2.13 Å, -0.67 e", "1 OH2 on 0 cations, -0.02 e"]}, "cell_A": [[5.015, 0.0, 0.0], [0.0, 5.038, 0.0], [0.0, 0.0, 34.3]], "fractional_positions": {"H": "0.8989 0.7166 0.7954; 0.0624 0.9427 0.7745; 0.1350 0.3397 0.7700; 0.4630 0.8729 0.7465; 0.7319 0.3552 0.7366; 0.0849 0.6610 0.7363; 0.0846 0.1615 0.2633; 0.7317 0.8556 0.2629; 0.4622 0.3732 0.2531; 0.1345 0.8402 0.2296; 0.0611 0.4432 0.2251; 0.8962 0.2165 0.2046", "O": "0.0724 0.7536 0.7848; 0.0784 0.2073 0.7514; 0.5975 0.4761 0.7261; 0.5301 0.9776 0.7252; 0.0975 0.6395 0.7077; 0.9323 0.1197 0.6719; 0.4528 0.4951 0.6533; 0.4675 0.9978 0.6498; 0.9289 0.6137 0.6335; 0.0778 0.1120 0.5943; 0.5481 0.4964 0.5779; 0.5458 0.9967 0.5738; 0.0795 0.6118 0.5577; 0.9321 0.1117 0.5180; 0.4642 0.4967 0.5019; 0.4642 0.9967 0.4977; 0.9321 0.6117 0.4816; 0.0794 0.1121 0.4419; 0.5456 0.4970 0.4258; 0.5480 0.9967 0.4216; 0.0776 0.6123 0.4053; 0.9286 0.1141 0.3661; 0.4672 0.4983 0.3498; 0.4526 0.9955 0.3463; 0.9319 0.6201 0.3277; 0.0974 0.1400 0.2919; 0.5296 0.4781 0.2744; 0.5972 0.9767 0.2734; 0.0779 0.7078 0.2482; 0.0706 0.2540 0.2148", "Hf": "0.2754 0.2513 0.6973; 0.7295 0.7458 0.6833; 0.7375 0.2474 0.6193; 0.2736 0.7471 0.6087; 0.2734 0.2469 0.5429; 0.7375 0.7468 0.5328; 0.7373 0.2469 0.4668; 0.2733 0.7471 0.4566; 0.2733 0.2475 0.3908; 0.7373 0.7478 0.3803; 0.7292 0.2463 0.3163; 0.2751 0.7518 0.3023"}}, "notes_on_the_results": {"doubts": ["The bare film that its change counts from is only metastable, 0.06 J/m² over one that has left the phase, in r²SCAN+rVV10.", "Some of its molecules are on no cation, and can turn at little cost, so its levels and the vacuum's step are those of just one of many nearly tied arrangements."]}, "run_times": ["a crystal's r²SCAN+rVV10 relaxation in VASP, with steps from PET-MAD (12 atoms): 430 s on 8 vCPUs (AMD EPYC).", "a search of the faces with the learned potential PET-MAD, 5 runs (36 to 54 atoms): 100 to 511 s each on 16 vCPUs (AMD EPYC, Intel Xeon).", "a film's r²SCAN+rVV10 relaxation in VASP, with steps from PET-MAD, 5 runs (36 to 54 atoms): 409 to 788 s each on 16 vCPUs (AMD EPYC, Intel Xeon).", "relaxations with the learned potential PET-MAD, 4 runs (36 to 54 atoms): 35 to 57 s each on 8 vCPUs (AMD EPYC, Intel Xeon).", "a film's single points in VASP, in r²SCAN+rVV10, r²SCAN, PBEsol and the LDA, with Bader's charges by critic2, 2 runs (36 to 54 atoms): 396 to 933 s each on 16 vCPUs (AMD EPYC).", "a film's one-shot HSE06 single point in VASP, after one in r²SCAN+rVV10, 2 runs (36 to 54 atoms): 398 to 477 s each on 16 vCPUs (AMD EPYC).", "a film's HSE06 single point in VASP, after one in r²SCAN+rVV10, 2 runs (36 to 54 atoms): 1,683 to 2,463 s each on 32 vCPUs (AMD EPYC).", "a crystal's single points in VASP, in r²SCAN+rVV10, r²SCAN, PBEsol and the LDA, with Bader's charges by critic2, 2 runs (12 atoms): 174 to 257 s each on 8 vCPUs (AMD EPYC).", "a crystal's one-shot HSE06 single point in VASP, after one in r²SCAN+rVV10, 3 runs (12 atoms): 95 to 135 s each on 8 vCPUs (AMD EPYC).", "a crystal's HSE06 single point in VASP, after one in r²SCAN+rVV10 (12 atoms): 544 s on 16 vCPUs (AMD EPYC).", "a crystal's HSE06 single point in VASP, after one in r²SCAN+rVV10, 2 runs (12 atoms): 583 to 599 s each on 32 vCPUs (AMD EPYC).", "a crystal's r²SCAN+rVV10 relaxation in VASP, with steps from PET-MAD (12 atoms): 473 s on 16 vCPUs (AMD EPYC).", "a crystal's single points in VASP, in r²SCAN+rVV10, r²SCAN, PBEsol and the LDA, with Bader's charges by critic2 (12 atoms): 176 s on 16 vCPUs (AMD EPYC).", "a molecule's r²SCAN+rVV10 relaxation in VASP, and its single points in the other functionals (3 atoms): 457 s on 16 vCPUs (AMD EPYC)."]}